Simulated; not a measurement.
{"formula": "Ca3Sn2N2", "space_group": "I4/mmm", "property": "plasma frequency and Fermi velocity", "method": {"name": "r²SCAN", "program": "The DFT code and BoltzTraP2 26.3.1", "known_error": "In our tests on 28 metals, its plasma frequencies missed the measured ones by 13% in the median and were mostly too high, most of all in the magnets Fe and FeSn, at 1.7 and 2.6 times the measured."}, "notes": ["BoltzTraP2 interpolated the bands from 157 irreducible k-points. The sums over the Fermi surface are at 300 K, without spin–orbit coupling. The plasma frequency is Drude's, unscreened. All electrons are taken to have one mean free path λ, which isn't calculated. Correlations that make electrons heavier are left out."], "values": {"plasma_frequency_eV": 4.12, "rms_fermi_velocity_1e5_m_per_s": 6.79, "resistivity_times_mean_free_path_1e-16_ohm_m2": 21.4, "lowest_plasma_frequency_eV": 1.81, "highest_plasma_frequency_eV": 4.87, "resistivity_times_mean_free_path_along_best_axis_1e-16_ohm_m2": 16.0, "resistivity_times_mean_free_path_along_worst_axis_1e-16_ohm_m2": 66.1}, "structure": {"cell": {"a": 3.594, "c": 21.69}, "sites": [["Ca", "2a", 0, 0, 0], ["Ca", "4e", 0, 0, 0.1986], ["Sn", "4e", 0, 0, 0.403], ["N", "4e", 0, 0, 0.3082]], "relaxed_in": "r²SCAN", "starting_structure": "a calculated one, made by putting other elements into a structure from the Materials Project or the Crystallography Open Database and relaxing it with the learned potential PET-OMat"}, "ground_state": {"method": "r²SCAN", "program": "dft", "energy_above_hull_meV_per_atom": 1, "magnetic_order": "none"}, "notes_on_the_results": {"notes": ["The plasma frequency is 4.87 eV in the ab plane and 1.81 along c, with a root mean square of 4.12. On their own k-mesh, these sums have 0.28 states per eV and atom at the Fermi level.", "The resistivity times λ is 16.0 × 10⁻¹⁶ Ω m² in the ab plane and 66.1 along c, with a harmonic mean of 21.4."]}, "run_times": {"this_property": ["r²SCAN single point with band energies, 2 runs (7 atoms, 324 k-points): 17 s (bands at 72 k-points) and 24 s (bands at 157 k-points) on 4 vCPUs (AMD EPYC).", "r²SCAN single point with band energies (7 atoms, 324 k-points, bands at 320 k-points): 13 s on 16 vCPUs (AMD EPYC).", "BoltzTraP2, band interpolation and Boltzmann transport, 2 runs (7 atoms, 4 bands): 5 s (72 irreducible k-points) and 6 s (157 irreducible k-points) on 4 vCPUs (Intel Xeon).", "Together these used 6.9 vCPU-minutes."]}}